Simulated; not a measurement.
{"formula": "C6H7NO2S", "space_group": "Pc", "property": "doping limits", "method": {"name": "r²SCAN+rVV10 supercells of the charged native defects, at one k-point, corrected for their size, and set against HSE06's band edges", "program": "VASP 6.6.1, with our DFT code for the band edges and the permittivity, and pydefect 0.10.1 for the correction", "known_error": "Where two crystals' limits differed by 0.75 eV or more, the one with the lower value had reached the higher measured carrier density in 26 of 26 p-type pairs, mostly against three oxides, and 36 of 47 n-type ones, and in wide gaps the limits can be too hopeful by 0.7 eV or more."}, "notes": ["A limit is the Fermi level at which the first of these native defects costs nothing, and says nothing of whether a dopant dissolves or is shallow.", "The remaining notes are on the crystal's structure and ground state.", "In a crystal of molecules, the gap in r²SCAN+rVV10 was typically 35 to 45% narrower than by G₀W₀ in our tests."], "caution": "Some of these results are doubtful; see the notes after them.", "structure": {"cell": {"a": 8.065, "b": 4.902, "c": 8.644, "beta": 108.08}, "sites": [["C", "2a", 0, 0.0329, 0], ["C", "2a", 0.0053, 0.4161, 0.8229], ["C", "2a", 0.1729, 0.0831, 0.0884], ["C", "2a", 0.1783, 0.4634, 0.9124], ["C", "2a", 0.2614, 0.2991, 0.0449], ["C", "2a", 0.918, 0.2006, 0.8684], ["H", "2a", 0.2486, 0.3701, 0.379], ["H", "2a", 0.2391, 0.0484, 0.6898], ["H", "2a", 0.3959, 0.3391, 0.1143], ["H", "2a", 0.5999, 0.4838, 0.8774], ["H", "2a", 0.5978, 0.1863, 0.974], ["H", "2a", 0.9294, 0.1362, 0.5303], ["H", "2a", 0.9385, 0.4559, 0.2203], ["O", "2a", 0.6532, 0.275, 0.607], ["O", "2a", 0.6674, 0.152, 0.2632], ["N", "2a", 0.5797, 0.2784, 0.8643], ["S", "2a", 0.6962, 0.1388, 0.7622]], "relaxed_in": "r²SCAN+rVV10", "starting_structure": "a measured one from the Crystallography Open Database"}, "values": {"host_band_gap_eV": 4.92, "p_type_limit_above_valence_band_eV": 1.55, "n_type_limit_below_conduction_band_eV": null, "growth_for_these_limits": "the only one that competing phases leave"}, "ground_state": {"method": "r²SCAN+rVV10", "program": "our DFT code", "energy_above_hull_meV_per_atom": 222, "magnetic_order": "none"}, "notes_on_the_results": {"notes": ["The limits are from vacancies of C, H, O, N and S; interstitial C, H, O, N and S; the antisites C on H, C on O, C on N, C on S, H on C, H on O, H on N, H on S, O on C, O on H, O on N, O on S, N on C, N on H, N on O, N on S, S on C, S on H, S on O and S on N. Of the sites of C and H, only three each were calculated. Net charges are in brackets, with any spin. The elements' usual charges are no guide here, so each is taken with its electrons paired at growing charges of both signs, up to one that is too great for it, and beyond 4 only as far as its ions' full charges lead. Unpaired electrons are tried where one of those states has a level for them. A listed state needn't be the defect's stable one anywhere in the gap, and at a high charge may include carriers that the host traps beside it. A defect that rebuilds its bonds in a way that wasn't calculated may cost less, which would make a limit too hopeful. The supercell has 68 atoms, and its images lie 9.4 Å apart. There, at one mean-value k-point, away from Γ, VASP relaxed 528 defect structures with PBEsol, and then, with r²SCAN+rVV10, each defect's best at each charge that it held. A relaxation stops, often at its first step in the second functional, once it is predicted to gain under 4 meV more in the first or 8 meV in the second, and that gain is counted. One that runs out of steps may have up to 50 meV left. The size correction (after Kumagai and Oba) uses a static permittivity of 3.2 to 4.6 by axis.", "Aligned by the mean electrostatic potential, HSE06's valence-band top lies 0.37 eV below r²SCAN+rVV10's, and its conduction-band bottom 0.38 eV above r²SCAN+rVV10's, whose gap is 4.18 eV with the supercell's settings. The chemical potentials are bounded by the crystal's competing phases, calculated in our DFT code with r²SCAN+rVV10 at 0 K, and by H₂, N₂ and O₂ at 1000 K and 1 bar, with free energies from CODATA and the NIST-JANAF tables. Any lower form of its own formula is ignored. These energies put the crystal 222 meV per atom above its competing phases of other formulas, so it is taken as level with them, which narrows the chemical potentials' range or fixes them. No growth is in equilibrium with so unstable a crystal. Its own atoms' chemical potentials are on average 0.22 eV higher than those that are used, and one element's may be many times that, which could shift a limit either way.", "p-type limit: 1.55 eV, counted from the valence-band top into the gap. With the Fermi level there, N on C (+) costs nothing. This is with chemical potentials, counted from the elements at 0 K, of 0.00 eV for C, −0.39 eV for H, −2.43 eV for O, −0.48 eV for N and −0.09 eV for S, in equilibrium with elemental C, solid H₂O from the Materials Project, solid (NH₄)₂S₅ from the Materials Project, solid (NH₄)₂S from OQMD and solid (NH₄)₂CO₃·H₂O from OQMD. By these energies the crystal can't form from H₂, N₂ and O₂ at 1000 K and 1 bar (−0.71 eV for H, −1.03 eV for N and −1.10 eV for O). The limit depends on how stable solid (NH₄)₂S and solid (NH₄)₂CO₃·H₂O really are, for which only a predicted structure was used.", "In that growth, with the Fermi level at the valence-band top, the formation energies, in the order in which the donors would pin it, are −1.55 eV for N on C (+), −1.35 eV for interstitial H (+), −0.61 eV for O on N (+), −0.55 eV for H on O (+), −0.45 eV for S on N (+), 0.14 eV for the O vacancy (+, spin 1/2), 1.62 eV for the O vacancy (2+), 1.90 eV for interstitial S (2+), 0.96 eV for H on C (+), 1.31 eV for interstitial S (+, spin 1/2), 1.77 eV for interstitial N (+), 1.78 eV for O on H (+, spin 1), 4.10 eV for interstitial O (2+), 2.15 eV for the H vacancy (+), 2.46 eV for interstitial O (+, spin 1/2) and 7.16 eV for N on S (+). Where a defect costs more at a greater charge, by these energies it never takes that charge with the Fermi level in the gap. For the C vacancy (2+), a lower form of the H vacancy (+), the N vacancy (+), the S vacancy (2+), interstitial C (2+), interstitial N (3+), a lower form of interstitial S (2+), interstitial S (4+), interstitial S (6+), C on H (+), C on H (3+), C on O (2+), C on N (+), C on S (2+), a lower form of H on C (+), H on N (2+), H on S (+), O on C (2+), O on H (3+), N on H (2+), N on O (+), S on C (2+), S on H (+), S on H (3+), S on O (2+) and S on O (4+) there is only a rough estimate from PBEsol, by which each would pin the Fermi level later. N on C (+) has 1 H at 1.02 Å, where C had 1 H at 1.08 Å.", "n-type limit: not settled, since the whole cell rearranged around the N vacancy (−), C on S (2−), one form of H on C (−), H on S (3−), one form of O on H (−), O on N (−) and S on H (−), which might pin first. The structures that did settle put it at 0.75 eV or more, counted from the conduction-band bottom into the gap. With the Fermi level at that value, the H vacancy (−) costs nothing. This is in the same growth. The limit depends on how stable solid (NH₄)₂S and solid (NH₄)₂CO₃·H₂O really are, for which only a predicted structure was used.", "In that growth, with the Fermi level at the conduction-band bottom, the formation energies, in the order in which the acceptors would pin it, are −0.75 eV for the H vacancy (−), −0.21 eV for O on H (−), −0.19 eV for the C vacancy (2−), 0.06 eV for N on O (−), 0.14 eV for interstitial H (−), 0.15 eV for C on N (−), 1.23 eV for C on O (2−), 0.63 eV for H on C (−), 1.97 eV for O on C (2−), 2.36 eV for interstitial C (2−), 1.22 eV for N on C (−), 3.92 eV for S on C (2−), 2.39 eV for S on C (−, spin 1/2), 2.43 eV for interstitial N (−), 2.81 eV for C on O (−, spin 1/2), 2.84 eV for N on S (−) and 4.45 eV for C on H (−). Where a defect costs more at a greater charge, by these energies it never takes that charge with the Fermi level in the gap. For the C vacancy (−), the S vacancy (2−), a lower form of interstitial C (2−), interstitial C (−), interstitial O (2−), a lower form of interstitial N (−), interstitial N (2−), interstitial S (2−), a lower form of C on H (−), C on H (3−), C on H (2−), H on C (3−), H on O (−), H on S (−), O on C (−), O on S (2−), O on S (4−), N on H (2−), a lower form of S on C (2−), S on O (2−) and S on N (−) there is only a rough estimate from PBEsol, by which each would pin the Fermi level later. Around the H vacancy (−), its nearest N (at first 1.02 Å away) moves about 0.1 Å outwards.", "HSE06 often falls short in a gap this wide. DD-RSH-CAM, a hybrid whose exact exchange follows the crystal's screening in r²SCAN, puts the band edges 6.6 eV apart, by our DFT code and without spin–orbit coupling. In oxides that is often 0.5 eV or more too wide. With its edges in place of HSE06's, the same defects would give a p-type limit of 2.38 eV. In our tests on four oxides and nitrides, published n-type limits lay within about 0.2 eV of DD-RSH-CAM's, and three p-type ones between the two hybrids'.", "The C vacancy (4+), the H vacancy (3+), the H vacancy (2+), the O vacancy (4+), the N vacancy (3+), the S vacancy (4+), interstitial C (4+), interstitial H (3+), interstitial H (2+), interstitial O (4+), C on O (4+), C on N (3+), C on S (4+), H on C (3+), H on C (2+), H on O (3+), H on O (2+), H on N (4+), H on N (3+), H on S (3+), O on C (4+), O on C (3+), O on H (2+), O on N (3+), O on S (2+), O on S (+), N on C (3+), N on C (2+), N on H (4+), N on O (3+), N on S (3+), N on S (2+), S on C (4+), S on C (3+), S on H (5+), S on O (6+), S on N (3+) and S on N (2+) are left out, since each doesn't hold that charge here, and takes electrons from the valence band or from distant atoms. The C vacancy (4−), the C vacancy (3−), the H vacancy (3−), the H vacancy (2−), the O vacancy (2−), the O vacancy (−), the N vacancy (3−), the S vacancy (4−), interstitial C (4−), interstitial C (3−), interstitial H (3−), interstitial H (2−), interstitial O (4−), interstitial O (3−), interstitial N (3−), interstitial S (4−), C on H (5−), C on O (4−), C on O (3−), C on N (3−), C on N (2−), C on S (4−), H on O (3−), H on O (2−), H on N (2−), H on S (5−), O on C (4−), O on H (3−), O on H (2−), O on N (3−), O on S (6−), N on C (3−), N on C (2−), N on H (4−), N on O (3−), N on O (2−), N on S (3−), S on C (4−), S on C (3−), S on H (3−), S on H (2−), S on O (4−) and S on N (3−) are left out, since each doesn't hold that charge here, and gives electrons to the conduction band or to distant atoms. Whether a defect holds a charge was tested only in PBEsol or r²SCAN, so a state that is left out might be held with the Fermi level between r²SCAN's band edge and HSE06's. A hole or an electron in a wide orbital that is made of a band's own states is taken to move with that band's edge from r²SCAN to HSE06. The formation energies above include that change, which is 0.73 eV for the O vacancy (2+), 0.73 eV for interstitial O (2+), 0.73 eV for N on S (+) and 0.76 eV for S on C (2−).", "The remaining notes are on the crystal's structure and ground state.", "The crystal's relaxation moved far from the starting structure.", "Its volume ends 8% smaller and its cell's b ends 11% shorter than in the measured structure from which it began. The calculation leaves out thermal and zero-point expansion.", "Another structure of this formula, a measured one (COD 2018597) in space group P2_1/c, made of separate C₆H₇O₂NS molecules whose atoms are bonded differently, lies 58 meV per atom below the crystal."]}, "run_times": {"this_property": ["Our DFT code, r²SCAN single point (34 atoms, 32 k-points): 18 s on 4 vCPUs (Intel Xeon).", "Our DFT code, r²SCAN single point (34 atoms, 120 k-points): 14 s on 16 vCPUs (Intel Xeon).", "Our DFT code, r²SCAN single point with band energies, 4 runs (34 atoms): from 10 s (54 k-points, bands at 4 k-points) to 28 s (32 k-points, bands at 90 k-points) on 16 vCPUs (Intel Xeon), summing to 68 s.", "Our DFT code, HSE06 single point with band energies (34 atoms, 16 k-points, bands at 3 k-points): 93 s on 16 vCPUs (Intel Xeon).", "Our DFT code, r²SCAN DFPT Γ-point phonons, permittivity and Born charges with their ground state (34 atoms, 32 k-points, further k-points of its own for the field's response): 2.0 min on 16 vCPUs (Intel Xeon).", "pydefect, finite-size charge corrections, 562 runs: 1 to 3 s each on 4 vCPUs, summing to 19 min.", "Our DFT code, r²SCAN DFPT permittivity and Born charges with their ground state (34 atoms, 32 k-points, further k-points of its own for the field's response): 25 s on 16 vCPUs (Intel Xeon).", "Our DFT code, RPA@r²SCAN dielectric matrix at one q-point with its ground state (34 atoms, 2 k-points, 1,355 empty bands, 150 eV screening cutoff): 51 s on 16 vCPUs (Intel Xeon).", "Our DFT code, DD-RSH-CAM single point (34 atoms, 16 k-points): 62 s on 16 vCPUs (Intel Xeon).", "Our DFT code, DD-RSH-CAM's screened stand-in single point with band energies (34 atoms, 16 k-points, bands at 3 k-points): 1.9 min on 16 vCPUs (Intel Xeon).", "Its runs, timed or not, include those on the perfect crystal, and any on an element, but not those behind its hull of competing phases."]}}